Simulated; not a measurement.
{"formula": "NaLi2YBi2", "space_group": "P-3m1", "property": "relaxed structure and formation energy", "method": {"name": "r²SCAN", "program": "dft", "known_error": "On compounds other than oxides and halides in our tests, it missed measured formation enthalpies by 0.06 eV per atom and volumes by 1.6% on average. Its competing phases and elements may have used any of our builds. Put on one zero, their energies agreed within 0.13 meV per atom in nine of ten, but about one magnetic run in fifty ended in another state."}, "notes": ["A learned potential took the relaxation's first steps, and DFT finished it. No distortion of lower symmetry was looked for, except any that an order of spins or orbitals brings, so the crystal may be unstable against one.", "The hull is built from a list of measured and predicted phases of these elements, in the same method. Most of those were relaxed by a learned potential and then loosely by DFT, which in a few left the potential's cell as it was.", "In our tests the cohesive energies of 22 transition metals missed by 0.4 eV per atom on average, and a compound carries its elements' errors in proportion.", "Without spin–orbit coupling, which lowers free atoms of Tl, Pb, Bi and Po, the cohesive energy is too high.", "Our list of phases has no other structure of this formula, so none was compared.", "Without spin–orbit coupling, the gap in r²SCAN of a compound of Pb, Bi or Po can be far wider than the real one, as it is in PbTe and Bi₂Te₃.", "With spin–orbit coupling a gap in r²SCAN is usually too narrow, so it needn't be nearer the real one than the gap without."], "caution": "Some of these results are doubtful; see the notes after them.", "structure": {"cell": {"a": 4.717, "c": 7.534}, "sites": [["Na", "1a", 0, 0, 0], ["Li", "2d", "1/3", "2/3", 0.1667], ["Y", "1b", 0, 0, 0.5], ["Bi", "2d", "1/3", "2/3", 0.7387]], "relaxed_in": "r²SCAN", "before_relaxation": {"source": "a calculated one, made by putting other elements into a structure from the Materials Project or the Crystallography Open Database and relaxing it with the learned potential PET-OMat", "space_group": "P-3m1", "cell": {"a": 4.756, "c": 7.534}, "sites": [["Na", "1a", 0, 0, 0], ["Li", "2d", "1/3", "2/3", 0.1778], ["Y", "1b", 0, 0, 0.5], ["Bi", "2d", "1/3", "2/3", 0.738]]}}, "values": {"formation_energy_eV_per_atom": -0.781, "energy_above_hull_meV_per_atom": 0, "cohesive_energy_eV_per_atom": 2.93, "band_gap_eV": 0.12, "gap_is_direct": false, "least_direct_gap_eV": 0.85, "density_g_per_cm3": 6.22, "volume_Å3_per_atom": 24.2, "magnetic_order": "none", "formation_energy_with_spin_orbit_eV_per_atom": -0.756, "band_gap_with_spin_orbit_eV": 0.0, "states_at_fermi_level_with_spin_orbit_per_eV_per_atom": null, "dimensions_of_bonding": 3, "is_polar": false, "nearest_neighbours_Å": {"Li–Bi": 2.82, "Na–Li": 3.0, "Y–Bi": 3.26}, "neighbours": {"Na": "6 Li at 3.00 Å, 6 Bi at 3.36 Å and 2 Y at 3.77 Å", "Li": "4 Bi (3 at 2.82 and 1 at 3.23 Å), 3 Na at 3.00 Å, 3 Y at 3.70 Å and 3 Li at 3.71 Å", "Y": "6 Bi at 3.26 Å, 6 Li at 3.70 Å and 2 Na at 3.77 Å", "Bi": "4 Li (3 at 2.82 and 1 at 3.23 Å), 3 Y at 3.26 Å and 3 Na at 3.36 Å"}, "lowest_mixture_of_other_formulas": [{"formula": "Li3YBi2", "space_group": "P-3m1", "share_of_atoms": 0.5, "formation_energy_eV_per_atom": -0.811, "structure_is_from": "the Materials Project"}, {"formula": "Na2LiBi", "space_group": "P6_3/mmc", "share_of_atoms": 0.333, "formation_energy_eV_per_atom": -0.56, "structure_is_from": "OQMD"}, {"formula": "YBi", "space_group": "Fm-3m", "share_of_atoms": 0.167, "formation_energy_eV_per_atom": -1.128, "structure_is_from": "the Materials Project"}], "energy_above_that_mixture_meV_per_atom": -1}, "notes_on_the_results": {"notes": ["The values with spin–orbit coupling rest on a further run, with no atom moved. All the others leave it out. In our tests on four compounds of Pb, formation energies lay 0.12 eV per atom below measured enthalpies on average without the coupling, and 0.03 below with it. Its states at the Fermi level have no value with spin–orbit coupling, since the mesh of k-points doesn't resolve so few.", "With a gap as narrow as this crystal's, r²SCAN can put the wrong valley lowest, as it does in Ge.", "The formation energy is relative to bcc Na, bcc Li, hcp Y (ferromagnetic in r²SCAN, unlike the real metal; the moments lower that metal by about 40 meV per Y atom) and rhombohedral Bi.", "No moments survive from a start with parallel spins.", "The band gap is indirect, from Γ to L. The least direct gap lies at Γ.", "With spin–orbit coupling it has no gap, as the valence and conduction bands overlap by at least 0.38 eV."]}, "run_times": {"relaxation_and_ground_state": ["The learned potential PET-MAD, first guess at the structure, which DFT may not use (6 atoms): 13 s on 4 vCPUs (AMD EPYC).", "r²SCAN single point, 6 runs (6 atoms): from 4 s (108 k-points) to 9 s (384 k-points) on 4 vCPUs (Intel Xeon), summing to 40 s.", "r²SCAN relaxation (6 atoms, 144 k-points, 6 steps): 11 s on 4 vCPUs (Intel Xeon).", "r²SCAN single point with band energies, 2 runs (6 atoms, 196 k-points): 7 s (bands at 21 k-points) and 9 s (bands at 118 k-points) on 4 vCPUs (Intel Xeon).", "r²SCAN+SOC single point with band energies (6 atoms, 108 k-points, bands at 9 k-points): 9 s on 4 vCPUs (Intel Xeon).", "r²SCAN+SOC single point with density of states (6 atoms, 144 k-points, 1,152-point k-mesh for the density of states): 10 s on 16 vCPUs (Intel Xeon).", "Together these used 8.6 vCPU-minutes."]}}